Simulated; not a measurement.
{"formula": "C7H8Cl3N", "space_group": "P2_1/c", "property": "spin–orbit splittings at the band edges", "method": {"name": "r²SCAN with spin–orbit coupling", "program": "dft", "known_error": "In our tests on 11 semiconductors with no atom heavier than tellurium, r²SCAN's split-off energies were typically 5% under the measured ones (in Carrier and Wei, arXiv:cond-mat/0403409), while its gaps are usually too narrow, and its spin splittings have had only one test against measurement (Sakano et al., arXiv:1205.3005)."}, "notes": ["The bands, and so the gap, were made self-consistent with spin–orbit coupling, with no atom moved.", "The crystal has an inversion, which with time reversal keeps every level twofold, so no band's spins are split.", "Coordinates of k are in the reciprocal axes of the conventional cell.", "The remaining notes are on the crystal's structure and ground state.", "In a crystal of molecules, the gap in r²SCAN+rVV10 was typically 35 to 45% narrower than by G₀W₀ in our tests."], "values": {"r²SCAN_gap_without_the_coupling_eV": 3.01, "r²SCAN_gap_with_the_coupling_eV": 3.0, "valence_top_at": "Γ", "conduction_bottom_at": "zone-boundary point k = (0.5, 0, 0)", "valence_spin_splitting_meV": 0, "valence_spin_splitting_coefficient_α_eV_Å": 0, "conduction_spin_splitting_meV": 0, "conduction_spin_splitting_coefficient_α_eV_Å": 0}, "structure": {"cell": {"a": 7.113, "b": 14.447, "c": 8.341, "beta": 98.11}, "sites": [["C", "4e", 0.01, 0.1751, 0.3341], ["C", "4e", 0.1034, 0.6047, 0.2385], ["C", "4e", 0.212, 0.1633, 0.4042], ["C", "4e", 0.2483, 0.72, 0.7047], ["C", "4e", 0.2937, 0.6226, 0.292], ["C", "4e", 0.3076, 0.6218, 0.6925], ["C", "4e", 0.3666, 0.7108, 0.2759], ["H", "4e", 0.0264, 0.1877, 0.9015], ["H", "4e", 0.0431, 0.537, 0.2529], ["H", "4e", 0.2097, 0.5815, 0.6075], ["H", "4e", 0.2779, 0.1076, 0.3448], ["H", "4e", 0.2903, 0.228, 0.4029], ["H", "4e", 0.3853, 0.5681, 0.3481], ["H", "4e", 0.4521, 0.6159, 0.664], ["H", "4e", 0.5137, 0.7262, 0.3207], ["N", "4e", 0.0659, 0.7405, 0.651], ["Cl", "4e", 0.218, 0.132, 0.615], ["Cl", "4e", 0.2275, 0.0987, 0.9969], ["Cl", "4e", 0.3064, 0.5696, 0.889]], "relaxed_in": "r²SCAN+rVV10", "starting_structure": "a measured one from the Crystallography Open Database"}, "ground_state": {"method": "r²SCAN+rVV10", "program": "dft", "energy_above_hull_meV_per_atom": 182, "magnetic_order": "none"}, "notes_on_the_results": {"notes": ["Without the coupling, neither edge is a threefold level that lies clear of the other bands, so no split-off energy is given."]}, "run_times": {"this_property": ["r²SCAN single point, 2 runs (76 atoms): 16 s (12 k-points) and 21 s (56 k-points) on 16 vCPUs.", "r²SCAN single point with band energies, 2 runs (76 atoms, 12 k-points): 49 s (bands at 30 k-points) and 51 s (bands at 49 k-points) on 16 vCPUs (Intel Xeon).", "r²SCAN+SOC single point with band energies (76 atoms, 12 k-points, with a search for the band edges over many further k-points): 26 s on 16 vCPUs (AMD EPYC).", "Together these used 43 vCPU-minutes."]}}